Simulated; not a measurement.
{"property": "capture of carriers at a defect's level", "host": "rutile SnO₂", "formula": "SnO2", "space_group": "P4_2/mnm", "defect": "Zn on a site of Sn", "symbol": "Zn_Sn", "level": "(+1/0)", "series": ["Capture at the levels of Zn_Sn in rutile SnO₂", "Capture at the (+1/0) level of Zn_Sn in rutile SnO₂, alone and with a neighbouring defect", "Capture at the (+1/0) level of defects on a site of Sn in rutile SnO₂", "Capture at the (+1/0) level of Zn on a cation's site, in several hosts"], "method": "Every value is calculated by DFT, and not measured, in our plane-wave PAW DFT code. Each is under its method's name: the screened hybrid HSE06; DD-r²SCAN, which is r²SCAN with a share of 1/ε∞ = 0.243 of unscreened exact exchange; the middle-range hybrid HISS; or plain r²SCAN, whose gap is too narrow. The cell has 120 sites, on r²SCAN's lattice, with one mean-value k-point and smooth cutoffs centred on 510 eV (HSE06 and HISS) and 540 eV (DD-r²SCAN and r²SCAN). Each charge's start came from a search of many sites, shapes and spins in r²SCAN and HSE06, on an earlier build. HSE06 relaxed those starts. To find two states that a downhill path joins, one charge's structure is then given the other charge and relaxed. Each method relaxed both states at those spins, and followed each along the line through the minima, with closed shells kept unpolarised. Lower electronic states were searched for at both minima's structures, and not at the other points. The points take a looser SCF tolerance than the default, which moved a test's energy by under 0.2 meV. Where the carrier leaves its orbital on the defect, the difference of the two curves is extended as a straight line. Levels have Kumagai and Oba's correction (Phys. Rev. B 89, 195205), and count from that method's own band edges. The ions beyond the cell are added, as a second vibration that a point charge displaces, to the relaxation energies, Huang–Rhys factors, light, barriers and cross-sections. Cross-sections follow Alkauskas, Yan and Van de Walle (Phys. Rev. B 90, 075202), on each method's anharmonic curves. All take HSE06's electron–phonon coupling with the bands within 26 meV of the edge, uncorrected for the cell's charge, and a point charge's Sommerfeld factor at HSE06's harmonic mean mass. That analysis is by our own code. There is no spin–orbit coupling, dispersion term, vibrational entropy or narrowing of the gap by vibrations.", "lab_check": {"result": "This kind missed most of the marks that were set before it was compared with measurements. Only its levels passed. The figures are HSE06's, mostly for Si, Ge and GaN, and no gate oxide or silicon nitride was checked.", "levels": "Passed in HSE06 and DD-r²SCAN, and missed in the other two. 55 of 57 were found, and missed by 0.13 eV on average (10% of the gap), and by up to 0.67. DD-r²SCAN's missed by 0.13, HISS's by 0.18 and r²SCAN's by 0.28. Differences within a host missed by 0.14 eV, which is 90% of their mean size, though those over 0.2 eV had the right sign in 93% of pairs. The only three in oxides (Ga₂O₃ and ZnO) were all about 0.4 eV too shallow (34 to 71% of their depth). HSE06's gaps of GaN and AlN are 8% too narrow, and the other hybrids' 5 to 16% too wide. Oxides' gaps may be further off.", "relaxation_energies": "Missed. 20 were too large by 0.17 eV on average (53% of the measured mean), as an offset and not a factor, and the other hybrids' were larger still. In GaN about 0.07 eV of that comes from how the measured ones are defined. Changes within a host were good to 28%, and those over 0.1 eV had the right sign in 96% of pairs. Ten phonon energies were 37% too low, largely as they leave out the ions beyond the cell.", "light": "Missed. All 16 energies were too low, by 0.45 eV on average (17%; DD-r²SCAN's missed by 12% and HISS's by 11%) and by up to 1.3 in ZnO, though changes over 0.2 eV within a host all had the right sign. Ten widths in GaN were within 11% on average, but their order was unreliable.", "cross_sections": "Missed badly. 30 of 44 got a value. The 16 that release under three times their relaxation energy were off by a median factor of 10, and by up to 10⁵. The other 14 were off by a median factor of about 6,000, and by up to 10¹⁰ or more, nearly all too low, as were all 7 at attractive centres.", "barriers": "Missed. The cross-sections' own had a value for only 11, which missed by 0.02 eV on average, or as much as their size. Of the 16 classical barriers on the curves, 8 were under 0.1 eV, and the rest were 0.12 to 2.3 eV. So a high barrier or a small cross-section here doesn't show that the real capture is slow."}, "known_error": "A random sample, of 69 levels of 25 defects, was repeated in HSE06 in a cell about twice as large, at one k-point. In gaps over 2 eV the levels moved by 0.3% of the gap on average, the relaxation energies by 1.5% of their mean and the barriers by 5% of theirs. In narrower gaps those were 1.3%, 7% and 27%, the last mostly in a few cases. Cross-sections typically moved under twofold, but at worst by over 10⁵ (in Ge). By the later, fuller set of those repeats, about one in nine distances between the minima, and one in seven Huang–Rhys factors, moved by 10% or more. Searching 26 crossings in all coordinates changed their barriers by about 20% of their mean, and lowered 5 by over 0.1 eV. In a small cell, VASP's HSE06 repeated 172 sums of the two relaxation energies to 0.3% of their mean in the wider gaps, and to 0.5% in the narrower. In one more it ended in another electronic state, and was 55% higher. A barrier that rests on an extended curve is rough. Searching 61 defects again, with three times the random moves, found a lower state at 7 of their 183 stable charges (4%).", "definitions": "Q is the mass-weighted distance along the straight line from the higher charge's minimum (x = 0) to the lower's (x = 1). A charge's relaxation energy is its energy at the other's structure above its own minimum. Its phonon energy is from the cell's curvature along Q about that minimum, and its Huang–Rhys factor counts the phonons in its relaxation. A barrier on the curves is the least classical energy at which the two states meet, with the carrier at its band's edge. Tunnelling or a crossing off the line can make a real activation energy far lower, and a repulsive centre's field adds to it. Marcus's is (released − λ)²/4λ, for the mean relaxation energy λ, where the two are within twofold. A capture is inverted if it releases more than the final charge's relaxation energy. Light's energies are vertical ones, between the level and that band's edge. They're given where they lie in the gap and both charges keep the carrier on the defect, and don't show that it glows. A width is at half height, for a Gaussian. It takes one vibration along the line for all those in the cell, and so is narrower than they would give wherever soft and stiff ones both take part. A cross-section is for direct capture by many phonons alone, into one final structure, and is the coefficient over √(3kT/m), with the density-of-states mass. It leaves out capture through excited or hydrogen-like states, other vibrations, Auger capture and light, so a real one can be far larger. The carrier is taken to be in its band, though many oxides trap holes by themselves. A host's atom between the sites, with an empty site beside it, has sometimes just swung aside by about 1 Å, with its bonds whole. A small v is a vacancy.", "notes_with_values_in_HSE06_unless_they_name_another_method": ["Some of these results are doubtful; see the notes after them."], "band_gap_eV": {"HSE06": 2.86, "DD-r²SCAN": 3.99, "HISS": 4.05, "r²SCAN": 1.78}, "level_above_valence_band_eV": {"HSE06": 0.5, "DD-r²SCAN": 1.18, "HISS": 1.21, "r²SCAN": -0.19}, "distance_between_the_minima_u½Å": {"HSE06": 3.22, "DD-r²SCAN": 3.37, "HISS": 3.59, "r²SCAN": 0.86}, "longest_move_of_an_atom_Å": {"HSE06": 0.24, "DD-r²SCAN": 0.26, "HISS": 0.29, "r²SCAN": 0.05}, "part_of_each_relaxation_energy_from_ions_beyond_the_cell_eV": 0.28, "states": [{"charge": 1, "net_spin_μB": 3, "structure_in_HSE06": "One Zn lies 0.43 Å from a 6-fold site of Sn, with 6 O at 1.94 to 2.36 Å.", "relaxation_energy_eV": {"HSE06": 0.87, "DD-r²SCAN": 1.16, "HISS": 1.35, "r²SCAN": 0.34}, "phonon_energy_meV": {"HSE06": 25, "DD-r²SCAN": 26, "HISS": 26, "r²SCAN": 27}, "Huang_Rhys_factor": {"HSE06": 27.0, "DD-r²SCAN": 37.0, "HISS": 45.0, "r²SCAN": 5.8}}, {"charge": 0, "net_spin_μB": 2, "structure_in_HSE06": "One Zn lies 0.32 Å from a 6-fold site of Sn, with 6 O at 1.98 to 2.32 Å.", "relaxation_energy_eV": {"HSE06": 1.11, "DD-r²SCAN": 1.27, "HISS": 1.38, "r²SCAN": 0.33}, "phonon_energy_meV": {"HSE06": 29, "DD-r²SCAN": 29, "HISS": 29, "r²SCAN": 27}, "Huang_Rhys_factor": {"HSE06": 32.0, "DD-r²SCAN": 37.0, "HISS": 42.0, "r²SCAN": 5.5}}], "electron_capture": {"reaction": "Zn_Sn(+1) + e⁻ → Zn_Sn(0)", "centre": "attractive", "energy_released_eV": {"HSE06": 2.36, "DD-r²SCAN": 2.81, "HISS": 2.84, "r²SCAN": 1.97}, "barrier_rests_on_an_extended_curve_in": "HSE06, DD-r²SCAN, HISS and r²SCAN", "Marcus's_barrier_eV": {"HSE06": 0.48, "DD-r²SCAN": 0.52, "HISS": 0.4, "r²SCAN": 1.97}, "emitted_light_eV": {"HSE06": 1.26, "DD-r²SCAN": 1.54, "HISS": 1.46, "r²SCAN": 1.63}, "its_width_at_0_K_eV": {"HSE06": 0.45, "DD-r²SCAN": 0.5, "HISS": 0.52, "r²SCAN": 0.36}, "absorbed_light_that_frees_the_carrier_eV": {"DD-r²SCAN": 3.97}, "doubts_on_the_cross_section": "An attractive centre often captures much faster through its hydrogen-like states.", "direct_multiphonon_cross_section_at_300_K_cm²": {"HSE06": 2.3e-20, "DD-r²SCAN": 3.1e-21, "HISS": 8.5e-21}, "its_range_among_the_hybrids_in_decades": 0.9, "in_HSE06": {"coupling_eV_per_u½Å": 0.011, "coupling_taken_at": "Zn_Sn(+1)", "Sommerfeld_factor_at_300_K": 7.0, "coefficient_at_300_K_cm³_per_s": 5.7e-13, "cross_section_cm²": {"150 K": 3.2e-21, "450 K": 1.5e-19}, "its_activation_energy_near_300_K_eV": 0.11}}, "hole_capture": {"reaction": "Zn_Sn(0) + h⁺ → Zn_Sn(+1)", "centre": "neutral", "energy_released_eV": {"HSE06": 0.5, "DD-r²SCAN": 1.18, "HISS": 1.21, "r²SCAN": -0.19}, "barrier_rests_on_an_extended_curve_in": "HSE06 and DD-r²SCAN", "barrier_on_the_curves_eV": {"HSE06": 0.07, "DD-r²SCAN": 0.0, "HISS": 0.0}, "Marcus's_barrier_eV": {"HSE06": 0.06, "DD-r²SCAN": 0.0, "HISS": 0.0, "r²SCAN": 0.21}, "absorbed_light_that_frees_the_carrier_eV": {"HSE06": 1.6, "DD-r²SCAN": 2.45, "HISS": 2.59, "r²SCAN": 0.14}, "direct_multiphonon_cross_section_at_300_K_cm²": {"HSE06": 6.5e-17, "DD-r²SCAN": 7.8e-16, "HISS": 7.5e-16}, "its_range_among_the_hybrids_in_decades": 1.1, "in_HSE06": {"coupling_eV_per_u½Å": 0.0058, "coupling_taken_at": "Zn_Sn(+1)", "Sommerfeld_factor_at_300_K": 1.0, "coefficient_at_300_K_cm³_per_s": 6.4e-10, "cross_section_cm²": {"150 K": 4.3e-17, "450 K": 8.2e-17}, "its_activation_energy_near_300_K_eV": 0.02}}, "agreement_between_methods": {"the_level_lies": {"in the gap's lower half": "HSE06, DD-r²SCAN and HISS", "outside the gap": "r²SCAN"}, "the_lower_barrier_on_the_curves_is": {"the hole's": "HSE06, DD-r²SCAN, HISS and r²SCAN"}, "the_electron's_capture_is": {"inverted": "HSE06, DD-r²SCAN, HISS and r²SCAN"}, "the_hole's_capture_is": {"not inverted": "HSE06, HISS and r²SCAN", "inverted": "DD-r²SCAN"}, "range_of_λ_among_the_hybrids_as_percent_of_its_mean": 32}, "atoms_in_HSE06": {"orbital_that_takes_the_carrier": "By Löwdin's projections at x = 0.5 and one k-point, which can make like atoms differ, it has 75% on O4 (mostly p), and 2% on the half of the atoms that is furthest from the defect.", "bonds_and_near_distances_that_change_most_Å_from_+1_to_0": ["O4–Zn1 2.279 → 2.083", "Sn2–O4 2.186 → 2.030", "Sn1–O4 2.186 → 2.030", "O1–Zn1 1.942 → 2.081", "O8–Sn2 2.018 → 2.079", "Sn1–O7 2.018 → 2.079"], "columns": "atom | place at x = 0, in Å from the defect's middle | move to x = 1, in Å | moments at x = 0 and 1, in μB | Bader charges likewise", "nearest_atoms": ["Zn1 | 0.00 0.00 0.00 | -0.13 -0.20 0.00 | 0.02 0.01 | 1.42 1.43", "O1 | 1.64 1.05 0.00 | -0.07 -0.03 0.00 | 0.02 0.03 | -1.29 -1.29", "O2 | -0.89 0.51 1.66 | 0.02 0.03 0.02 | 0.01 0.00 | -1.29 -1.30", "O3 | -0.89 0.51 -1.66 | 0.02 0.03 -0.02 | 0.01 0.00 | -1.29 -1.30", "O4 | -1.28 -1.89 0.00 | -0.04 -0.02 0.00 | 0.88 0.03 | -0.73 -1.28", "O5 | 1.04 -1.36 -1.63 | -0.01 -0.01 -0.01 | 0.88 0.87 | -0.73 -0.73", "O6 | 1.04 -1.36 1.63 | -0.01 -0.01 0.01 | 0.88 0.87 | -0.73 -0.73", "Sn1 | -2.34 -2.86 -1.65 | 0.08 0.07 0.08 | 0.01 0.00 | 2.62 2.62", "Sn2 | -2.34 -2.86 1.65 | 0.08 0.07 -0.08 | 0.01 0.00 | 2.62 2.62", "O7 | -3.21 -3.75 -3.23 | 0.03 0.03 0.05 | 0.00 0.00 | -1.31 -1.31", "O8 | -3.21 -3.75 3.23 | 0.03 0.03 -0.05 | 0.00 0.00 | -1.31 -1.31"]}, "curves_in_HSE06": {"columns": "x | Q in u½Å | the cell's energy in eV above its own minimum, of Zn_Sn(+1) | of Zn_Sn(0). Brackets mark a point that the curve leaves out, as one charge's electrons are changing their state there or before it, and a dash one that wasn't obtained.", "points": ["-1.87 | -6.02 | 2.590 | –", "-1.36 | -4.37 | 1.393 | –", "-0.88 | -2.83 | 0.594 | –", "-0.42 | -1.36 | 0.140 | (1.375)", "0.00 | 0.00 | 0.000 | 0.825", "0.25 | 0.81 | 0.049 | 0.499", "0.50 | 1.61 | 0.192 | 0.235", "0.75 | 2.42 | 0.400 | 0.062", "1.00 | 3.22 | (0.586) | 0.000", "1.38 | 4.45 | (0.778) | 0.161", "1.73 | 5.57 | – | 0.623", "2.07 | 6.67 | – | 1.424", "2.41 | 7.76 | – | 2.628"]}, "host_crystal": {"primitive_cell_Å": ["0.0000 0.0000 3.2007", "4.7596 0.0000 0.0000", "0.0000 4.7596 0.0000"], "supercell_matrix": [[-2, 2, -1], [2, -1, -2], [-2, -2, 1]], "nearest_image_Å": 12.4, "means_over_directions_in_r²SCAN": {"optical_permittivity": 4.12, "static_permittivity": 11.2, "mean_longitudinal_optical_phonon_meV": 79}, "masses_of_one_band_and_valley_in_HSE06": {"electron": {"density_of_states": 0.23, "harmonic_mean": 0.23}, "hole": {"density_of_states": 1.4, "harmonic_mean": 1.4}}}, "notes_on_the_results": {"notes_with_values_in_HSE06_unless_they_name_another_method": ["The search for starts, in HSE06 or r²SCAN, met a state well under its own lowest Zn_Sn(+1), at this charge or another, in which the host had rearranged further or another defect had formed. That state wasn't taken as a start.", "The search for starts, in HSE06 or r²SCAN, met a state a little under its own lowest Zn_Sn(0), at this charge or another, in which the host had rearranged further or another defect had formed. That state wasn't taken as a start.", "In HSE06 and DD-r²SCAN the carrier changes its orbital on the defect between the minima. The curves keep to one orbital, so barriers beyond that change are less sure.", "In r²SCAN an atom ended over 0.25 Å from its start, so the values are for another structure than HSE06's.", "In r²SCAN the level lies outside the gap, so one of the two charges would give up its carrier to a band."]}, "run_times": ["HSE06 relaxation and search for lower electronic states in our DFT code, 3 runs (120 atoms): 25 to 34 s each on one H100.", "HSE06 in our DFT code: both charges' relaxations, the points of both curves, and the searches for lower electronic states (120 atoms): 195 s on one H100.", "HSE06 relaxation of the perfect supercell, and band edges in the primitive cell, in our DFT code (120 atoms): 16 s on one H200.", "HSE06 electron–phonon couplings with the band edges in our DFT code (120 atoms): 142 s on one H100.", "DD-r²SCAN in our DFT code: both charges' relaxations, the points of both curves, and the searches for lower electronic states (120 atoms): 282 s on one H100.", "DD-r²SCAN relaxation of the perfect supercell, and band edges in the primitive cell, in our DFT code (120 atoms): 12 s on one H200.", "HISS in our DFT code: both charges' relaxations, the points of both curves, and the searches for lower electronic states (120 atoms): 265 s on one H100.", "HISS relaxation of the perfect supercell, and band edges in the primitive cell, in our DFT code (120 atoms): 22 s on one H200.", "r²SCAN in our DFT code: both charges' relaxations, the points of both curves, and the searches for lower electronic states (120 atoms): 918 s on 32 vCPUs (AMD EPYC 9755).", "r²SCAN relaxation of the perfect supercell, and band edges in the primitive cell, in our DFT code (120 atoms): 14 s on 32 vCPUs (Intel Xeon)."]}